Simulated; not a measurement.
{"formula": "Bi2HfF11", "space_group": "Ibam", "property": "relaxed structure and formation energy", "method": {"name": "r²SCAN", "program": "dft", "known_error": "On oxides and halides in our tests, it missed measured formation enthalpies by 0.07 eV per atom and volumes by 1% on average. Its competing phases and elements may have used any of our builds. Put on one zero, their energies agreed within 0.13 meV per atom in nine of ten, but about one magnetic run in fifty ended in another state."}, "notes": ["A learned potential took the relaxation's first steps, and DFT finished it. No distortion of lower symmetry was looked for, except any that an order of spins or orbitals brings, so the crystal may be unstable against one.", "The values with spin–orbit coupling rest on a further run, with no atom moved. All the others leave it out. In our tests on four compounds of Pb, formation energies lay 0.12 eV per atom below measured enthalpies on average without the coupling, and 0.03 below with it.", "The hull is built from a list of measured and predicted phases of these elements, in the same method. Most of those were relaxed by a learned potential and then loosely by DFT, which in a few left the potential's cell as it was.", "In our tests the cohesive energies of 22 transition metals missed by 0.4 eV per atom on average, and a compound carries its elements' errors in proportion.", "Without spin–orbit coupling, which lowers free atoms of Tl, Pb, Bi and Po, the cohesive energy is too high.", "The states at the Fermi level are averaged over about 0.1 eV.", "A label such as F1 counts that element's sites, in the structure's order.", "The formation energy is relative to rhombohedral Bi, hcp Hf and F₂ molecules.", "Our list of phases has no other structure of this formula, so none was compared."], "caution": "Some of these results are doubtful; see the notes after them.", "structure": {"cell": {"a": 8.157, "b": 10.21, "c": 10.478}, "sites": [["Bi", "8j", 0.1453, 0.3161, 0], ["Hf", "4a", 0, 0, 0.25], ["F", "4d", 0.5, 0, 0], ["F", "8j", 0.1297, 0.7149, 0], ["F", "16k", 0.0938, 0.1682, 0.1507], ["F", "16k", 0.1943, 0.0644, 0.3625]], "relaxed_in": "r²SCAN", "before_relaxation": {"source": "a calculated one from the Alexandria database", "space_group": "Ibam", "cell": {"a": 8.236, "b": 10.271, "c": 10.605}, "sites": [["Bi", "8j", 0.1468, 0.3158, 0], ["Hf", "4a", 0, 0, 0.25], ["F", "4d", 0.5, 0, 0], ["F", "8j", 0.128, 0.7127, 0], ["F", "16k", 0.0941, 0.1699, 0.1522], ["F", "16k", 0.1921, 0.0632, 0.3624]]}}, "values": {"formation_energy_eV_per_atom": -2.905, "energy_above_hull_meV_per_atom": 85, "cohesive_energy_eV_per_atom": 4.38, "band_gap_eV": 0.0, "states_at_fermi_level_per_eV_per_atom": 0.22, "unenhanced_sommerfeld_coefficient_mJ_per_K2_per_mol_of_atoms": 0.52, "density_g_per_cm3": 6.13, "volume_Å3_per_atom": 15.58, "magnetic_order": "none", "formation_energy_with_spin_orbit_eV_per_atom": -2.816, "band_gap_with_spin_orbit_eV": 0.0, "states_at_fermi_level_with_spin_orbit_per_eV_per_atom": 0.22, "dimensions_of_bonding": 3, "is_polar": false, "nearest_neighbours_Å": {"Hf–F": 2.08, "Bi–F": 2.11}, "neighbours": {"Bi": "7 F at 2.11 to 2.30 Å", "Hf": "8 F (4 at 2.08 and 4 at 2.15 Å) [HfF₈ square antiprism]", "F1": "2 Bi at 2.22 Å (180° apart)", "F2": "2 Bi at 2.11 and 2.27 Å (159° apart)", "F3": "1 Hf at 2.15 Å and 1 Bi at 2.22 Å (Hf–F–Bi 162°)", "F4": "1 Hf at 2.08 Å and 1 Bi at 2.30 Å (Hf–F–Bi 163°)"}, "lowest_mixture_of_other_formulas": [{"formula": "BiF3", "space_group": "Pnma", "share_of_atoms": 0.429, "formation_energy_eV_per_atom": -2.612}, {"formula": "HfF4", "space_group": "P4_2/m", "share_of_atoms": 0.357, "formation_energy_eV_per_atom": -4.076, "structure_is_by_analogy": true}, {"formula": "BiF5", "space_group": "I4/m", "share_of_atoms": 0.214, "formation_energy_eV_per_atom": -1.941, "structure_is_from": "the Materials Project"}], "energy_above_that_mixture_meV_per_atom": 85}, "notes_on_the_results": {"notes": ["Through its 7 F, Bi shares corners with 3 Bi and 4 Hf. Through its 8 F, Hf shares corners with 8 Bi.", "The HfF₄ in the mixture lies 6 meV per atom below a measured form, which is in space group C2/c (COD 1539700).", "No lower state came from starting with parallel or opposed spins.", "Its Fermi level lies about 0.6 eV below a gap of about 4.8 eV, with 2 holes between them for every 28 atoms.", "By the formula's charges, its Bi has a partly filled s shell, so in the real crystal those ions may split into two valences and open a gap. In our tests BaBiO₃, SrBiO₃ and BiO₂ were metals with one Bi site, but had gaps in lower forms with two."]}, "run_times": {"relaxation_and_ground_state": ["The learned potential PET-MAD, first guess at the structure, which DFT may not use (28 atoms): 19 s on 4 vCPUs (AMD EPYC).", "r²SCAN single point, 3 runs (28 atoms): from 14 s (3×3×3 k-mesh, spin-polarised) to 14 s (72 k-points, light settings) on 4 vCPUs (AMD EPYC), summing to 42 s.", "r²SCAN single point, 10 runs: from 10 s to 27 s (both of those: 28 atoms, 4×4×4 k-mesh, spin-polarised, light settings) on 16 vCPUs (AMD EPYC), summing to 2.9 min.", "r²SCAN relaxation (28 atoms, 96 k-points, 7 steps): 27 s on 16 vCPUs (AMD EPYC).", "r²SCAN single point with band energies (28 atoms, 96 k-points, bands at 107 k-points): 29 s on 16 vCPUs (AMD EPYC).", "r²SCAN single point with density of states (28 atoms, 45 k-points, 360-point k-mesh for the density of states): 18 s on 16 vCPUs (AMD EPYC).", "r²SCAN+SOC single point with density of states (28 atoms, 45 k-points, 360-point k-mesh for the density of states): 70 s on 16 vCPUs (AMD EPYC).", "Together these used 88 vCPU-minutes."]}}